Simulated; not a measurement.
{"formula": "SiP", "space_group": "R-3m", "property": "infrared spectrum", "method": {"name": "r²SCAN+rVV10, from the harmonic vibrations at Γ and the Born charges, with the response to a field in r²SCAN", "program": "dft", "known_error": "In our tests of r²SCAN on 200 measured infrared and Raman lines of 41 crystals, half of the frequencies were within 1.6% and nine in ten within 7%, soft ones worst, but no intensity was compared with a measurement."}, "notes": ["By symmetry, the optical modes are 2A1g + 2Eg, seen in Raman spectra alone; and A2u + Eu, seen in infrared spectra alone.", "Only a few kinds of bond are examined in naming a mode's motion, so it may also stretch others.", "The lines are at their harmonic, transverse frequencies. Stability away from Γ wasn't calculated. Intensities are areas, averaged over directions and for a mole of the formula as it's written. A relative one has the largest as 100, and is null where symmetry forbids the line. Brackets give the direction of the field that is absorbed. Only the main shares of the kinetic energy are given."], "caution": "The crystal's structure or ground state is in some doubt; see the notes after the results.", "values": {"infrared_active_lines": 2, "strongest_line_cm-1": 485, "its_intensity_km_per_mol": 365, "total_intensity_km_per_mol": 379, "highest_polar_longitudinal_frequency_cm-1": 508, "lines": [{"frequency_cm-1": 115, "symmetry": "Eg", "relative_intensity": null, "raman_active": true, "kinetic_energy": "P 55%, Si 45%"}, {"frequency_cm-1": 238, "symmetry": "A1g", "relative_intensity": null, "raman_active": true, "kinetic_energy": "P 85%, Si 15%"}, {"frequency_cm-1": 443, "symmetry": "A2u (∥ c)", "relative_intensity": 4, "raman_active": false, "kinetic_energy": "Si 52%, P 48%"}, {"frequency_cm-1": 485, "symmetry": "Eu (⊥ c)", "relative_intensity": 100, "raman_active": false, "kinetic_energy": "Si 52%, P 48%", "motion": "stretches Si–P"}, {"frequency_cm-1": 486, "symmetry": "Eg", "relative_intensity": null, "raman_active": true, "kinetic_energy": "Si 55%, P 45%", "motion": "stretches Si–P"}, {"frequency_cm-1": 559, "symmetry": "A1g", "relative_intensity": null, "raman_active": true, "kinetic_energy": "Si 85%, P 15%", "motion": "stretches Si–Si"}]}, "structure": {"cell": {"a": 3.527, "c": 22.805}, "sites": [["Si", "6c", 0, 0, 0.0512], ["P", "6c", 0, 0, 0.2388]], "relaxed_in": "r²SCAN+rVV10", "starting_structure": "a calculated one from the Alexandria database"}, "ground_state": {"method": "r²SCAN+rVV10", "program": "dft", "energy_above_hull_meV_per_atom": 0, "magnetic_order": "none"}, "notes_on_the_results": {"notes": ["The Born charges, as means over directions and each element's atoms, are 1.26 for Si and −1.26 for P. A line's dipole needn't follow from the mean Born charges, since their principal values run from 0.46 to 1.66 for Si and from −1.66 to −0.46 for P.", "The remaining notes are on the crystal's structure and ground state.", "At its size, the gap in r²SCAN+rVV10 is typically 20 to 40% too narrow, by our tests, and can be under half the real one."]}, "run_times": {"this_property": ["r²SCAN+rVV10 finite-difference Γ-point phonons with their ground state (4 atoms, 242 k-points): 11 s on 16 vCPUs (Intel Xeon).", "r²SCAN DFPT permittivity and Born charges with their ground state (4 atoms, 242 k-points, 512-point k-mesh for the density and further k-points of its own for the field's response): 40 s on 4 vCPUs (Intel Xeon).", "Together these used 5.6 vCPU-minutes."]}}